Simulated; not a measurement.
{"material": "amorphous Si₀.₈Nb₀.₂O₁.₈N₀.₂ on GaN", "family": "amorphous insulators on GaN and silicon carbide", "design": {"channel": "GaN", "host": "Si", "guest": "Nb", "share": 0.2, "nitrogen": 0.1}, "what": "one cell of amorphous Si₀.₈Nb₀.₂O₁.₈N₀.₂", "formula": "Nb8N8O72Si32", "method": "Quenched from the melt with the learned potential PET-MAD, which also gave the vibrations, and relaxed with its cell in r²SCAN (our DFT code). The gap with vibrations is from one snapshot, so its difference from the gap at rest is noisy. A gap is at Γ. It passes over one filled level for every 20 anions, and up to as many empty ones that are spread over fewer than ten atoms. The optical permittivity is from r²SCAN in VASP.", "check_against_measurements": {"summary": "Barriers for holes were compared with 18 photoemission values from three groups, mostly of simple oxides on GaN. A change of insulator within one group's values was 0.63 eV off, against 1.03 eV for predicting no change, but among the metal oxides alone it was hardly better than predicting no change. Barriers for electrons failed the same check (1.6 eV off, no better than no change), and oxynitrides, the interface's own dipole and the other properties are unchecked.", "properties": {"barrier for holes": {"bar": "missed, with an error in a change of 0.63 eV, where 0.5 was allowed and predicting no change gives 1.03", "least_change_taken_as_resolved": "0.65 eV"}}, "failed": {"barrier for electrons": "an error in a change of 1.63 eV, against a bar of 0.50 and 1.60 for predicting no change"}}, "known_limit": "Against 12 measured cases on GaN and SiC, ten of this method's conduction edges were within about 0.8 eV, as often high as low. MgO's was about 3 eV too low, and that of an oxide of Al and Ti 1.5 eV too high. So a change in the barrier for electrons between insulators was no better than predicting none.", "caveats": ["By our own rule, a cell is partly crystallised if its cations' strongest Bragg peak is over half a perfect crystal's. Glassy ones have 0.15 to 0.4 of it, and some lie between.", "The hybrid's gaps of these glasses can miss those of real films by about 2 eV either way. Silica's is 9.9 eV against a measured 8.9 (Afanas'ev and Stesmans, 2000), and MgO's barriers on GaN are 2.3 eV for holes and 0.1 for electrons, against a measured 1.2 and 2.8 (Supardan and colleagues, 2019)."], "quench_ps": 13.8, "partly_crystallised": false, "density_g_cm3": 2.556, "optical_permittivity_zz": 2.6, "gap_ev": {"r2scan": 3.567, "hse06": 4.651, "dielectric_dependent_pbe0": 6.615, "dielectric_dependent_pbe0_with_vibrations": 6.826}, "cations": {"Nb": {"anions_around": 4.5, "median_bond_angstrom": 1.922}, "Si": {"anions_around": 4.0, "median_bond_angstrom": 1.627}}, "largest_force_left_ev_angstrom": 0.046, "structure_from_learned_potential": {"lattice_angstrom": [[12.383, 0.0, 0.0], [0.0, 12.383, 0.0], [0.0, 0.0, 12.383]], "sites_fractional": [["O", 0.6349, 0.0783, 0.0494], ["Si", 0.3946, 0.8166, 0.2606], ["O", 0.6596, 0.3547, 0.213], ["O", 0.6501, 0.5154, 0.6321], ["Si", 0.1494, 0.9162, 0.9398], ["O", 0.046, 0.2396, 0.1101], ["Si", 0.7508, 0.1395, 0.0578], ["O", 0.7006, 0.1403, 0.6474], ["O", 0.0486, 0.9664, 0.8729], ["Nb", 0.8345, 0.491, 0.6629], ["O", 0.1741, 0.5407, 0.577], ["O", 0.4897, 0.1854, 0.9431], ["N", 0.2757, 0.1571, 0.873], ["O", 0.8525, 0.6205, 0.3837], ["O", 0.5302, 0.6259, 0.9345], ["O", 0.6499, 0.2887, 0.5107], ["O", 0.9866, 0.9497, 0.3804], ["O", 0.1143, 0.5111, 0.7898], ["Si", 0.7289, 0.6514, 0.3553], ["Si", 0.1638, 0.4593, 0.6804], ["O", 0.4567, 0.9692, 0.9684], ["O", 0.8369, 0.0913, 0.9722], ["O", 0.7884, 0.9217, 0.7423], ["O", 0.2261, 0.739, 0.5426], ["O", 0.1847, 0.29, 0.2634], ["Si", 0.3659, 0.4757, 0.808], ["Si", 0.7882, 0.5963, 0.1212], ["O", 0.0314, 0.6676, 0.4839], ["Si", 0.2225, 0.3157, 0.3862], ["Nb", 0.1163, 0.9468, 0.3365], ["O", 0.9858, 0.2148, 0.3069], ["Si", 0.2939, 0.8379, 0.4924], ["O", 0.2001, 0.6238, 0.3673], ["Nb", 0.2727, 0.0458, 0.1485], ["Si", 0.0837, 0.2942, 0.9962], ["O", 0.8991, 0.6695, 0.125], ["N", 0.1436, 0.0775, 0.2464], ["Si", 0.3562, 0.1851, 0.5407], ["O", 0.823, 0.1061, 0.3896], ["Si", 0.1587, 0.6386, 0.4928], ["O", 0.0894, 0.8115, 0.0044], ["O", 0.3897, 0.3871, 0.8986], ["O", 0.2746, 0.205, 0.4364], ["Si", 0.0111, 0.4952, 0.8677], ["O", 0.6685, 0.4983, 0.8356], ["Si", 0.4267, 0.6911, 0.8864], ["O", 0.0165, 0.4011, 0.9582], ["Si", 0.9196, 0.6008, 0.4954], ["N", 0.4528, 0.7899, 0.7881], ["Si", 0.7098, 0.3813, 0.0972], ["Si", 0.3867, 0.8918, 0.8765], ["O", 0.6442, 0.5883, 0.4346], ["O", 0.3579, 0.7996, 0.385], ["O", 0.4518, 0.0905, 0.514], ["N", 0.3956, 0.875, 0.5747], ["Si", 0.429, 0.4003, 0.4599], ["Si", 0.2064, 0.6931, 0.2563], ["O", 0.1132, 0.3617, 0.4411], ["O", 0.4228, 0.3009, 0.5447], ["O", 0.3529, 0.9336, 0.221], ["O", 0.0892, 0.3567, 0.6466], ["O", 0.8385, 0.6352, 0.5935], ["Si", 0.7397, 0.0786, 0.2911], ["O", 0.1392, 0.8071, 0.2658], ["O", 0.1397, 0.629, 0.16], ["N", 0.2907, 0.1506, 0.6483], ["O", 0.8052, 0.314, 0.3644], ["O", 0.4769, 0.4976, 0.7413], ["O", 0.6991, 0.7768, 0.3733], ["O", 0.5574, 0.9323, 0.4267], ["Si", 0.6188, 0.8693, 0.3303], ["Si", 0.6884, 0.2698, 0.6329], ["Si", 0.6341, 0.5516, 0.9521], ["N", 0.9401, 0.47, 0.5374], ["O", 0.7265, 0.6266, 0.0089], ["O", 0.7447, 0.27, 0.0385], ["O", 0.3393, 0.5969, 0.8535], ["O", 0.7943, 0.1178, 0.1795], ["O", 0.6978, 0.957, 0.2752], ["O", 0.5382, 0.7004, 0.5978], ["Nb", 0.6501, 0.2989, 0.3554], ["Si", 0.0888, 0.2061, 0.2295], ["O", 0.948, 0.2492, 0.5104], ["Si", 0.5722, 0.5844, 0.5438], ["Si", 0.8919, 0.2196, 0.3955], ["O", 0.3822, 0.7827, 0.9671], ["O", 0.213, 0.9352, 0.4586], ["O", 0.7162, 0.6226, 0.2277], ["O", 0.5176, 0.3749, 0.3672], ["O", 0.7944, 0.3402, 0.6592], ["N", 0.902, 0.5016, 0.7901], ["O", 0.2844, 0.4299, 0.7172], ["O", 0.2496, 0.8903, 0.8619], ["O", 0.0222, 0.604, 0.9462], ["O", 0.5259, 0.8154, 0.2537], ["O", 0.3413, 0.1722, 0.1052], ["O", 0.8106, 0.4666, 0.114], ["Si", 0.3192, 0.0975, 0.7614], ["Nb", 0.6821, 0.0066, 0.72], ["Nb", 0.9561, 0.0911, 0.8726], ["Si", 0.4872, 0.9678, 0.5293], ["O", 0.5704, 0.9218, 0.6347], ["O", 0.2081, 0.3236, 0.0051], ["O", 0.3966, 0.9951, 0.7793], ["O", 0.4654, 0.5137, 0.5172], ["N", 0.1969, 0.9927, 0.0403], ["O", 0.618, 0.4474, 0.0299], ["O", 0.6011, 0.3222, 0.7188], ["Si", 0.0209, 0.3574, 0.5333], ["Nb", 0.0382, 0.6859, 0.0645], ["O", 0.3264, 0.7165, 0.207], ["O", 0.6171, 0.0379, 0.8491], ["Nb", 0.3433, 0.2493, 0.9622], ["Si", 0.5952, 0.4506, 0.7381], ["Si", 0.483, 0.8056, 0.6579], ["Si", 0.5421, 0.0682, 0.9557], ["O", 0.6325, 0.1541, 0.3174], ["O", 0.9049, 0.1158, 0.7468], ["O", 0.3135, 0.41, 0.3984], ["O", 0.0481, 0.2066, 0.9045]]}, "structure_after_r2scan": {"lattice_angstrom": [[12.364, -0.059, -0.183], [-0.059, 12.037, 0.058], [-0.183, 0.058, 12.688]], "sites_fractional": [["O", 0.6377, 0.068, 0.0451], ["Si", 0.3882, 0.8134, 0.2699], ["O", 0.6518, 0.347, 0.2061], ["O", 0.6543, 0.5185, 0.6341], ["Si", 0.1508, 0.9141, 0.9473], ["O", 0.0456, 0.2412, 0.1096], ["Si", 0.7497, 0.1337, 0.0679], ["O", 0.7006, 0.1342, 0.6259], ["O", 0.0366, 0.9543, 0.8865], ["Nb", 0.8388, 0.4933, 0.6592], ["O", 0.1724, 0.542, 0.5853], ["O", 0.4913, 0.1807, 0.9384], ["N", 0.2759, 0.1603, 0.8613], ["O", 0.8577, 0.6257, 0.384], ["O", 0.527, 0.6188, 0.9249], ["O", 0.6545, 0.3038, 0.5051], ["O", 0.9913, 0.9628, 0.3819], ["O", 0.12, 0.4987, 0.7922], ["Si", 0.7327, 0.6532, 0.3557], ["Si", 0.1639, 0.4521, 0.682], ["O", 0.4602, 0.9617, 0.9591], ["O", 0.8496, 0.0763, 0.0053], ["O", 0.7712, 0.8852, 0.7258], ["O", 0.2315, 0.7433, 0.5477], ["O", 0.179, 0.3023, 0.2656], ["Si", 0.3691, 0.4681, 0.7977], ["Si", 0.784, 0.5973, 0.1227], ["O", 0.0328, 0.6791, 0.4934], ["Si", 0.2212, 0.3261, 0.3858], ["Nb", 0.119, 0.9513, 0.3385], ["O", 0.9821, 0.2176, 0.3013], ["Si", 0.2986, 0.8443, 0.496], ["O", 0.1925, 0.6218, 0.3786], ["Nb", 0.272, 0.0508, 0.15], ["Si", 0.0823, 0.2895, 0.9958], ["O", 0.8981, 0.6697, 0.1198], ["N", 0.1471, 0.0829, 0.2458], ["Si", 0.3607, 0.1926, 0.5353], ["O", 0.8211, 0.1055, 0.3901], ["Si", 0.1584, 0.6425, 0.5014], ["O", 0.099, 0.8061, 0.0163], ["O", 0.3925, 0.3857, 0.8951], ["O", 0.2749, 0.2124, 0.4338], ["Si", 0.0149, 0.4933, 0.8644], ["O", 0.6695, 0.4943, 0.8354], ["Si", 0.4257, 0.6868, 0.8734], ["O", 0.013, 0.3949, 0.9526], ["Si", 0.9216, 0.6079, 0.4969], ["N", 0.4543, 0.7912, 0.7828], ["Si", 0.7057, 0.3756, 0.0961], ["Si", 0.3834, 0.8892, 0.8703], ["O", 0.653, 0.5885, 0.4379], ["O", 0.3559, 0.801, 0.3912], ["O", 0.4566, 0.1006, 0.5075], ["N", 0.4029, 0.8826, 0.5744], ["Si", 0.4314, 0.4135, 0.4546], ["Si", 0.1979, 0.6875, 0.2669], ["O", 0.1141, 0.3695, 0.4422], ["O", 0.4269, 0.3122, 0.539], ["O", 0.3463, 0.9316, 0.2234], ["O", 0.0869, 0.3495, 0.6432], ["O", 0.8401, 0.6404, 0.5899], ["Si", 0.7305, 0.0819, 0.2978], ["O", 0.1333, 0.8055, 0.2726], ["O", 0.1313, 0.6177, 0.1727], ["N", 0.2972, 0.1555, 0.6401], ["O", 0.8044, 0.3194, 0.3581], ["O", 0.4794, 0.4881, 0.7339], ["O", 0.7021, 0.7804, 0.375], ["O", 0.5628, 0.9357, 0.4333], ["Si", 0.6141, 0.8703, 0.3371], ["Si", 0.6926, 0.2674, 0.6229], ["Si", 0.6321, 0.5468, 0.9478], ["N", 0.9419, 0.4735, 0.537], ["O", 0.7193, 0.6264, 0.0121], ["O", 0.7462, 0.2649, 0.037], ["O", 0.3382, 0.5925, 0.8336], ["O", 0.7835, 0.1248, 0.1904], ["O", 0.6856, 0.9596, 0.2738], ["O", 0.5527, 0.7111, 0.5991], ["Nb", 0.6476, 0.309, 0.3532], ["Si", 0.0866, 0.2113, 0.2297], ["O", 0.9498, 0.2481, 0.502], ["Si", 0.5812, 0.5933, 0.5442], ["Si", 0.891, 0.2218, 0.3889], ["O", 0.3763, 0.7736, 0.9535], ["O", 0.2171, 0.943, 0.4586], ["O", 0.7192, 0.6245, 0.2297], ["O", 0.5165, 0.3891, 0.3626], ["O", 0.801, 0.3374, 0.6568], ["N", 0.9065, 0.5073, 0.7853], ["O", 0.2849, 0.4153, 0.7126], ["O", 0.2434, 0.8935, 0.8649], ["O", 0.0316, 0.5999, 0.9471], ["O", 0.5192, 0.8107, 0.2651], ["O", 0.348, 0.1729, 0.1016], ["O", 0.806, 0.4642, 0.1177], ["Si", 0.3202, 0.1027, 0.7533], ["Nb", 0.7096, 0.0118, 0.7294], ["Nb", 0.9442, 0.0765, 0.8934], ["Si", 0.4968, 0.9774, 0.5332], ["O", 0.5749, 0.937, 0.6402], ["O", 0.2079, 0.3156, 0.9996], ["O", 0.3894, 0.9936, 0.7758], ["O", 0.4698, 0.5278, 0.5135], ["N", 0.194, 0.0013, 0.0402], ["O", 0.6152, 0.4392, 0.0233], ["O", 0.6089, 0.3162, 0.7105], ["Si", 0.0217, 0.3589, 0.5297], ["Nb", 0.0396, 0.6776, 0.0678], ["O", 0.3184, 0.7094, 0.2201], ["O", 0.6258, 0.0335, 0.8478], ["Nb", 0.3457, 0.2456, 0.9566], ["Si", 0.6001, 0.4469, 0.7346], ["Si", 0.4932, 0.8162, 0.6591], ["Si", 0.5477, 0.0614, 0.9471], ["O", 0.6259, 0.1582, 0.3275], ["O", 0.8512, 0.0894, 0.7822], ["O", 0.3132, 0.4234, 0.396], ["O", 0.0384, 0.1945, 0.9095]]}, "run_times": ["r²SCAN and HSE06 on the channel's crystal in our DFT code (4 atoms): 11 s on 16 vCPUs (Intel Xeon).", "melt, quench and vibrations of the glass with PET-MAD, 6 runs (120 atoms): 1,281 to 1,448 s each on 4 vCPUs (Intel Xeon).", "r²SCAN relaxation of the glass in our DFT code, 6 runs (120 atoms): 197 to 695 s each on 16 vCPUs (AMD EPYC, Intel Xeon).", "levels of the glass in our DFT code, once with HSE06 and twice with dielectric-dependent PBE0, 6 runs (120 atoms): 261 to 996 s each on 16 vCPUs (AMD EPYC, Intel Xeon).", "melt and quench of the insulator on the channel with PET-MAD, 10 runs (296 atoms): 932 to 1,786 s each on 16 vCPUs (AMD EPYC, Intel Xeon).", "r²SCAN relaxation of the stack in our DFT code, 10 runs (386 atoms): 459 to 1,444 s each on 16 vCPUs (AMD EPYC, Intel Xeon)."]}